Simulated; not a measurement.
{"formula": "K3PrTm2Se6", "space_group": "C2/m", "property": "Bader charges", "method": {"name": "r²SCAN+rVV10, with Bader's analysis of the density", "program": "our DFT code", "known_error": "In our tests on ten compounds of lanthanides with 4f in the core, our DFT code's charge on the lanthanide was 0.03 to 0.08 e higher than VASP's, and no other element's differed by more."}, "notes": ["A Bader charge is not an oxidation state: in a salt it's usually smaller, and in an alloy it also counts how the atoms share the space.", "Our own script averages the atoms' charges, and gives any maximum of the density on a bond between two like atoms of a non-metal or metalloid to those atoms.", "The remaining notes are on the crystal's structure and ground state.", "Pr and Tm are calculated as trivalent, with their 4f electrons held in the core, so those moments and levels are left out. Their PAW files are pslibrary's, regenerated with an added f projector that was set by agreement with VASP.", "Tm's empty 4f level may really lie below the conduction band, and narrow the gap.", "The gap in r²SCAN+rVV10 is usually too narrow, unless a real 4f level lies inside it."], "structure": {"cell": {"a": 7.26, "b": 12.579, "c": 7.938, "beta": 107.8}, "sites": [["K", "2a", 0, 0, 0], ["K", "4g", 0, 0.3364, 0], ["Pr", "2d", 0, 0.5, 0.5], ["Tm", "4h", 0, 0.167, 0.5], ["Se", "4i", 0.2223, 0, 0.7076], ["Se", "8j", 0.2431, 0.3266, 0.7085]], "relaxed_in": "r²SCAN+rVV10", "starting_structure": "a calculated one from the Alexandria database"}, "values": {"mean_charges_e": {"K": 0.8, "Pr": 1.9, "Tm": 1.92, "Se": -1.35}, "mean_basin_volumes_Å3": {"K": 21.2, "Pr": 20.5, "Tm": 15.4, "Se": 38.3}}, "ground_state": {"method": "r²SCAN+rVV10", "program": "our DFT code", "energy_above_hull_meV_per_atom": 8, "magnetic_order_without_4f_moments": "none"}, "run_times": {"this_property": ["Our DFT code, r²SCAN+rVV10 single point with Bader charges (12 atoms, 108 k-points): 18 s on 16 vCPUs (Intel Xeon)."]}}